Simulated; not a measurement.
{"material": "amorphous Sc₀.₈Nd₀.₂O₁.₂₉N₀.₁₄ on 4H-SiC", "family": "amorphous insulators on GaN and silicon carbide", "design": {"channel": "4H-SiC", "host": "Sc", "guest": "Nd", "share": 0.2, "nitrogen": 0.1}, "what": "one periodic stack of amorphous Sc₀.₈Nd₀.₂O₁.₂₉N₀.₁₄ and 4H-SiC(0001), with two interfaces", "formula": "Nd8Sc33C120H24N7O63Si120", "method": "Quenched from the melt with the learned potential PET-MAD, and partly relaxed in r²SCAN (our DFT code) with the channel's inner planes held. The barriers use this stack's line-up, HSE06 edges for the channel, and dielectric-dependent PBE0 edges for the vibrating glass. The channel is two mirrored halves, whose backs are capped with hydrogen and face each other across a gap.", "check_against_measurements": {"summary": "Barriers for holes were compared with 18 photoemission values from three groups, mostly of simple oxides on GaN. A change of insulator within one group's values was 0.63 eV off, against 1.03 eV for predicting no change, but among the metal oxides alone it was hardly better than predicting no change. Barriers for electrons failed the same check (1.6 eV off, no better than no change), and oxynitrides, the interface's own dipole and the other properties are unchecked.", "properties": {"barrier for holes": {"bar": "missed, with an error in a change of 0.63 eV, where 0.5 was allowed and predicting no change gives 1.03", "least_change_taken_as_resolved": "0.65 eV"}}, "failed": {"barrier for electrons": "an error in a change of 1.63 eV, against a bar of 0.50 and 1.60 for predicting no change"}}, "known_limit": "Against 12 measured cases on GaN and SiC, ten of this method's conduction edges were within about 0.8 eV, as often high as low. MgO's was about 3 eV too low, and that of an oxide of Al and Ti 1.5 eV too high. So a change in the barrier for electrons between insulators was no better than predicting none. Where our DFT code holds a lanthanide's 4f shell in the core, it uses pslibrary's PAW files with an added f projector. That projector was set by agreement with VASP, so a repeat in VASP isn't wholly independent.", "caveats": ["The learned potential treated Nd as La. DFT has Nd with its 4f shell in the core, so the edges leave out any 4f levels.", "By our own rule, a cell is partly crystallised if its cations' strongest Bragg peak is over half a perfect crystal's. Glassy ones have 0.15 to 0.4 of it, and some lie between.", "The hybrid's gaps of these glasses can miss those of real films by about 2 eV either way. Silica's is 9.9 eV against a measured 8.9 (Afanas'ev and Stesmans, 2000), and MgO's barriers on GaN are 2.3 eV for holes and 0.1 for electrons, against a measured 1.2 and 2.8 (Supardan and colleagues, 2019)."], "quench_ps": 13.8, "partly_crystallised": false, "strongest_bragg_peak_of_the_cations": 0.319, "barriers_ev": {"electrons": 0.116, "holes": 1.532}, "r2scan_gap_at_one_k_point_ev": 2.324, "largest_force_left_ev_angstrom": 0.078, "structure_from_learned_potential": {"lattice_angstrom": [[9.228, 5.328, 0.0], [-9.228, 5.328, 0.0], [0.0, 0.0, 45.258]], "sites_fractional": [["Si", 0.0025, 0.4979, 0.6055], ["Si", 0.163, 0.8284, 0.607], ["Si", 0.9945, 0.9946, 0.606], ["Si", 0.1618, 0.3257, 0.6064], ["Si", 0.3322, 0.663, 0.6056], ["Si", 0.3291, 0.1588, 0.6049], ["Si", 0.4943, 0.4874, 0.6069], ["Si", 0.662, 0.8285, 0.6041], ["Si", 0.4975, 0.9993, 0.6059], ["Si", 0.67, 0.3315, 0.6059], ["Si", 0.8339, 0.6632, 0.6057], ["Si", 0.8304, 0.1619, 0.6057], ["C", 0.1675, 0.6651, 0.5919], ["C", 0.3297, 0.9946, 0.5918], ["C", 0.1628, 0.1611, 0.5921], ["C", 0.33, 0.494, 0.5926], ["C", 0.4972, 0.8312, 0.5917], ["C", 0.4989, 0.3258, 0.592], ["C", 0.6629, 0.6598, 0.5926], ["C", 0.8302, 0.9956, 0.5916], ["C", 0.6658, 0.1641, 0.5918], ["C", 0.8344, 0.4981, 0.5919], ["C", 0.998, 0.8309, 0.592], ["C", 0.9983, 0.3284, 0.5919], ["Si", 0.167, 0.6667, 0.5501], ["Si", 0.3325, 0.9989, 0.55], ["Si", 0.1658, 0.1657, 0.55], ["Si", 0.3325, 0.4989, 0.5504], ["Si", 0.4992, 0.8331, 0.5499], ["Si", 0.5, 0.3321, 0.5501], ["Si", 0.6659, 0.6651, 0.5502], ["Si", 0.833, 0.9994, 0.5498], ["Si", 0.6665, 0.1664, 0.55], ["Si", 0.8334, 0.4997, 0.55], ["Si", 0.9997, 0.8331, 0.5502], ["Si", 0.9998, 0.3325, 0.5501], ["C", 0.1667, 0.5, 0.5361], ["C", 0.3333, 0.8333, 0.5361], ["C", 0.1667, 1.0, 0.5361], ["C", 0.3333, 0.3333, 0.5361], ["C", 0.5, 0.6667, 0.5361], ["C", 0.5, 0.1667, 0.5361], ["C", 0.6667, 0.5, 0.5361], ["C", 0.8333, 0.8333, 0.5361], ["C", 0.6667, 1.0, 0.5361], ["C", 0.8333, 0.3333, 0.5361], ["C", 0.0, 0.6667, 0.5361], ["C", 0.0, 0.1667, 0.5361], ["Si", 0.1667, 0.5, 0.4942], ["Si", 0.3333, 0.8333, 0.4942], ["Si", 0.1667, 1.0, 0.4942], ["Si", 0.3333, 0.3333, 0.4942], ["Si", 0.5, 0.6667, 0.4942], ["Si", 0.5, 0.1667, 0.4942], ["Si", 0.6667, 0.5, 0.4942], ["Si", 0.8333, 0.8333, 0.4942], ["Si", 0.6667, 1.0, 0.4942], ["Si", 0.8333, 0.3333, 0.4942], ["Si", 0.0, 0.6667, 0.4942], ["Si", 0.0, 0.1667, 0.4942], ["C", 0.1667, 0.6667, 0.4803], ["C", 0.3333, 0.0, 0.4803], ["C", 0.1667, 0.1667, 0.4803], ["C", 0.3333, 0.5, 0.4803], ["C", 0.5, 0.8333, 0.4803], ["C", 0.5, 0.3333, 0.4803], ["C", 0.6667, 0.6667, 0.4803], ["C", 0.8333, 0.0, 0.4803], ["C", 0.6667, 0.1667, 0.4803], ["C", 0.8333, 0.5, 0.4803], ["C", 0.0, 0.8333, 0.4803], ["C", 0.0, 0.3333, 0.4803], ["Si", 0.1667, 0.6667, 0.4386], ["Si", 0.3333, 0.0, 0.4386], ["Si", 0.1667, 0.1667, 0.4386], ["Si", 0.3333, 0.5, 0.4386], ["Si", 0.5, 0.8333, 0.4386], ["Si", 0.5, 0.3333, 0.4386], ["Si", 0.6667, 0.6667, 0.4386], ["Si", 0.8333, 0.0, 0.4386], ["Si", 0.6667, 0.1667, 0.4386], ["Si", 0.8333, 0.5, 0.4386], ["Si", 0.0, 0.8333, 0.4386], ["Si", 0.0, 0.3333, 0.4386], ["C", 1.0, 0.5, 0.4248], ["C", 0.1667, 0.8333, 0.4248], ["C", 0.0, 0.0, 0.4248], ["C", 0.1667, 0.3333, 0.4248], ["C", 0.3333, 0.6667, 0.4248], ["C", 0.3333, 0.1667, 0.4248], ["C", 0.5, 0.5, 0.4248], ["C", 0.6667, 0.8333, 0.4248], ["C", 0.5, 1.0, 0.4248], ["C", 0.6667, 0.3333, 0.4248], ["C", 0.8333, 0.6667, 0.4248], ["C", 0.8333, 0.1667, 0.4248], ["Si", 1.0, 0.5, 0.383], ["Si", 0.1667, 0.8333, 0.383], ["Si", 0.0, 0.0, 0.383], ["Si", 0.1667, 0.3333, 0.383], ["Si", 0.3333, 0.6667, 0.383], ["Si", 0.3333, 0.1667, 0.383], ["Si", 0.5, 0.5, 0.383], ["Si", 0.6667, 0.8333, 0.383], ["Si", 0.5, 1.0, 0.383], ["Si", 0.6667, 0.3333, 0.383], ["Si", 0.8333, 0.6667, 0.383], ["Si", 0.8333, 0.1667, 0.383], ["C", 0.1667, 0.6667, 0.369], ["C", 0.3333, 0.0, 0.369], ["C", 0.1667, 0.1667, 0.369], ["C", 0.3333, 0.5, 0.369], ["C", 0.5, 0.8333, 0.369], ["C", 0.5, 0.3333, 0.369], ["C", 0.6667, 0.6667, 0.369], ["C", 0.8333, 0.0, 0.369], ["C", 0.6667, 0.1667, 0.369], ["C", 0.8333, 0.5, 0.369], ["C", 0.0, 0.8333, 0.369], ["C", 0.0, 0.3333, 0.369], ["H", 0.1667, 0.6667, 0.3454], ["H", 0.3333, 0.0, 0.3454], ["H", 0.1667, 0.1667, 0.3454], ["H", 0.3333, 0.5, 0.3454], ["H", 0.5, 0.8333, 0.3454], ["H", 0.5, 0.3333, 0.3454], ["H", 0.6667, 0.6667, 0.3454], ["H", 0.8333, 0.0, 0.3454], ["H", 0.6667, 0.1667, 0.3454], ["H", 0.8333, 0.5, 0.3454], ["H", 0.0, 0.8333, 0.3454], ["H", 0.0, 0.3333, 0.3454], ["Si", 0.9987, 0.5039, 0.9984], ["Si", 0.1627, 0.834, 0.9995], ["Si", 0.0036, 0.0056, 0.9987], ["Si", 0.1707, 0.3405, 0.9994], ["Si", 0.3307, 0.6684, 0.0009], ["Si", 0.3363, 0.1781, 0.9987], ["Si", 0.5051, 0.5107, 0.9976], ["Si", 0.667, 0.8442, 0.9999], ["Si", 0.4975, 0.0084, 0.0013], ["Si", 0.6666, 0.3396, 0.9996], ["Si", 0.8349, 0.6759, 0.0022], ["Si", 0.8363, 0.1716, 0.9995], ["C", 0.1644, 0.6689, 0.0136], ["C", 0.3292, 0.0052, 0.0131], ["C", 0.1685, 0.1729, 0.0132], ["C", 0.3365, 0.5048, 0.0136], ["C", 0.4968, 0.8388, 0.014], ["C", 0.5022, 0.3416, 0.0132], ["C", 0.667, 0.6748, 0.0139], ["C", 0.8371, 0.0065, 0.0136], ["C", 0.6685, 0.1725, 0.0135], ["C", 0.8334, 0.5047, 0.0135], ["C", 0.0024, 0.84, 0.0145], ["C", 0.002, 0.339, 0.0128], ["Si", 0.1659, 0.6668, 0.0555], ["Si", 0.332, 0.0008, 0.0553], ["Si", 0.167, 0.1677, 0.0552], ["Si", 0.3341, 0.5004, 0.0554], ["Si", 0.4994, 0.8341, 0.0557], ["Si", 0.5002, 0.335, 0.0552], ["Si", 0.6661, 0.6677, 0.0555], ["Si", 0.8344, 0.0012, 0.0553], ["Si", 0.6672, 0.1677, 0.0555], ["Si", 0.8333, 0.5004, 0.0555], ["Si", 0.0008, 0.835, 0.0559], ["Si", 0.0005, 0.3344, 0.0551], ["C", 0.1667, 0.5, 0.0694], ["C", 0.3333, 0.8333, 0.0694], ["C", 0.1667, 1.0, 0.0694], ["C", 0.3333, 0.3333, 0.0694], ["C", 0.5, 0.6667, 0.0694], ["C", 0.5, 0.1667, 0.0694], ["C", 0.6667, 0.5, 0.0694], ["C", 0.8333, 0.8333, 0.0694], ["C", 0.6667, 1.0, 0.0694], ["C", 0.8333, 0.3333, 0.0694], ["C", 0.0, 0.6667, 0.0694], ["C", 0.0, 0.1667, 0.0694], ["Si", 0.1667, 0.5, 0.1113], ["Si", 0.3333, 0.8333, 0.1113], ["Si", 0.1667, 1.0, 0.1113], ["Si", 0.3333, 0.3333, 0.1113], ["Si", 0.5, 0.6667, 0.1113], ["Si", 0.5, 0.1667, 0.1113], ["Si", 0.6667, 0.5, 0.1113], ["Si", 0.8333, 0.8333, 0.1113], ["Si", 0.6667, 1.0, 0.1113], ["Si", 0.8333, 0.3333, 0.1113], ["Si", 0.0, 0.6667, 0.1113], ["Si", 0.0, 0.1667, 0.1113], ["C", 0.1667, 0.6667, 0.1252], ["C", 0.3333, 0.0, 0.1252], ["C", 0.1667, 0.1667, 0.1252], ["C", 0.3333, 0.5, 0.1252], ["C", 0.5, 0.8333, 0.1252], ["C", 0.5, 0.3333, 0.1252], ["C", 0.6667, 0.6667, 0.1252], ["C", 0.8333, 0.0, 0.1252], ["C", 0.6667, 0.1667, 0.1252], ["C", 0.8333, 0.5, 0.1252], ["C", 0.0, 0.8333, 0.1252], ["C", 0.0, 0.3333, 0.1252], ["Si", 0.1667, 0.6667, 0.1669], ["Si", 0.3333, 0.0, 0.1669], ["Si", 0.1667, 0.1667, 0.1669], ["Si", 0.3333, 0.5, 0.1669], ["Si", 0.5, 0.8333, 0.1669], ["Si", 0.5, 0.3333, 0.1669], ["Si", 0.6667, 0.6667, 0.1669], ["Si", 0.8333, 0.0, 0.1669], ["Si", 0.6667, 0.1667, 0.1669], ["Si", 0.8333, 0.5, 0.1669], ["Si", 0.0, 0.8333, 0.1669], ["Si", 0.0, 0.3333, 0.1669], ["C", 1.0, 0.5, 0.1807], ["C", 0.1667, 0.8333, 0.1807], ["C", 0.0, 0.0, 0.1807], ["C", 0.1667, 0.3333, 0.1807], ["C", 0.3333, 0.6667, 0.1807], ["C", 0.3333, 0.1667, 0.1807], ["C", 0.5, 0.5, 0.1807], ["C", 0.6667, 0.8333, 0.1807], ["C", 0.5, 1.0, 0.1807], ["C", 0.6667, 0.3333, 0.1807], ["C", 0.8333, 0.6667, 0.1807], ["C", 0.8333, 0.1667, 0.1807], ["Si", 1.0, 0.5, 0.2225], ["Si", 0.1667, 0.8333, 0.2225], ["Si", 0.0, 0.0, 0.2225], ["Si", 0.1667, 0.3333, 0.2225], ["Si", 0.3333, 0.6667, 0.2225], ["Si", 0.3333, 0.1667, 0.2225], ["Si", 0.5, 0.5, 0.2225], ["Si", 0.6667, 0.8333, 0.2225], ["Si", 0.5, 1.0, 0.2225], ["Si", 0.6667, 0.3333, 0.2225], ["Si", 0.8333, 0.6667, 0.2225], ["Si", 0.8333, 0.1667, 0.2225], ["C", 0.1667, 0.6667, 0.2365], ["C", 0.3333, 0.0, 0.2365], ["C", 0.1667, 0.1667, 0.2365], ["C", 0.3333, 0.5, 0.2365], ["C", 0.5, 0.8333, 0.2365], ["C", 0.5, 0.3333, 0.2365], ["C", 0.6667, 0.6667, 0.2365], ["C", 0.8333, 0.0, 0.2365], ["C", 0.6667, 0.1667, 0.2365], ["C", 0.8333, 0.5, 0.2365], ["C", 0.0, 0.8333, 0.2365], ["C", 0.0, 0.3333, 0.2365], ["H", 0.1667, 0.6667, 0.2601], ["H", 0.3333, 0.0, 0.2601], ["H", 0.1667, 0.1667, 0.2601], ["H", 0.3333, 0.5, 0.2601], ["H", 0.5, 0.8333, 0.2601], ["H", 0.5, 0.3333, 0.2601], ["H", 0.6667, 0.6667, 0.2601], ["H", 0.8333, 0.0, 0.2601], ["H", 0.6667, 0.1667, 0.2601], ["H", 0.8333, 0.5, 0.2601], ["H", 0.0, 0.8333, 0.2601], ["H", 0.0, 0.3333, 0.2601], ["O", 0.0962, 0.5188, 0.7768], ["N", 0.4337, 0.1819, 0.7692], ["Nd", 0.2355, 0.1554, 0.8005], ["Sc", 0.441, 0.8443, 0.67], ["O", 0.4481, 0.1788, 0.8403], ["Sc", 0.9712, 0.9838, 0.8704], ["O", 0.18, 0.3503, 0.9629], ["Sc", 0.5019, 0.5265, 0.7903], ["O", 0.621, 0.9127, 0.6953], ["O", 0.0199, 0.6871, 0.8177], ["Sc", 0.8125, 0.9917, 0.6692], ["Sc", 0.6484, 0.762, 0.7224], ["O", 0.4919, 0.6149, 0.6947], ["O", 0.8276, 0.1536, 0.6419], ["O", 0.457, 0.7067, 0.9095], ["O", 0.9908, 0.5099, 0.9621], ["O", 0.6574, 0.8267, 0.641], ["N", 0.4888, 0.47, 0.6446], ["O", 0.3023, 0.8103, 0.7015], ["Sc", 0.7935, 0.5071, 0.8245], ["O", 0.2057, 0.4851, 0.7082], ["N", 0.5158, 0.5245, 0.9593], ["O", 0.7153, 0.635, 0.8051], ["O", 0.7858, 0.2999, 0.9041], ["O", 0.1869, 0.7905, 0.7546], ["Nd", 0.0085, 0.4522, 0.8816], ["O", 0.1998, 0.5612, 0.8441], ["Sc", 0.1964, 0.4415, 0.8054], ["Sc", 0.9159, 0.8221, 0.8104], ["Sc", 0.3552, 0.5459, 0.8687], ["O", 0.7806, 0.8534, 0.8993], ["O", 0.3471, 0.1928, 0.9624], ["O", 0.3415, 0.6626, 0.6425], ["Nd", 0.2764, 0.0139, 0.929], ["O", 0.6364, 0.0385, 0.8525], ["O", 0.4848, 0.2138, 0.9033], ["O", 0.7059, 0.9268, 0.7521], ["Sc", 0.0041, 0.7755, 0.6745], ["Sc", 0.6191, 0.887, 0.8845], ["O", 0.3254, 0.6634, 0.9644], ["O", 0.123, 0.974, 0.6946], ["Sc", 0.7011, 0.0883, 0.7233], ["Sc", 0.1514, 0.6367, 0.7236], ["O", 0.6795, 0.3317, 0.6425], ["Sc", 0.3604, 0.2554, 0.8719], ["Nd", 0.5688, 0.8561, 0.8106], ["O", 0.7999, 0.7903, 0.6931], ["N", 0.1619, 0.0873, 0.8943], ["Sc", 0.683, 0.1799, 0.939], ["Sc", 0.6834, 0.6214, 0.8764], ["Sc", 0.8869, 0.0498, 0.7783], ["Sc", 0.4881, 0.8446, 0.9446], ["Sc", 0.3457, 0.439, 0.7286], ["Sc", 0.5593, 0.3971, 0.9315], ["Sc", 0.7104, 0.7287, 0.9407], ["Sc", 0.6551, 0.6544, 0.6612], ["Sc", 0.0901, 0.7933, 0.8573], ["O", 0.1496, 0.8217, 0.6426], ["Sc", 0.5029, 0.2546, 0.6673], ["N", 0.6636, 0.8597, 0.9628], ["Nd", 0.0248, 0.1748, 0.9287], ["O", 0.8214, 0.2992, 0.7396], ["O", 0.3272, 0.3815, 0.8365], ["O", 0.1015, 0.9675, 0.8367], ["O", 0.3858, 0.9113, 0.8057], ["O", 0.0091, 0.4952, 0.641], ["O", 0.3205, 0.1497, 0.6419], ["O", 0.9872, 0.9979, 0.6431], ["O", 0.8846, 0.7451, 0.8577], ["O", 0.573, 0.0026, 0.9123], ["O", 0.4927, 0.0197, 0.9648], ["Nd", 0.6358, 0.3664, 0.7418], ["O", 0.5597, 0.5615, 0.7474], ["O", 0.016, 0.0116, 0.9626], ["O", 0.7232, 0.3759, 0.7902], ["O", 0.1616, 0.3143, 0.6434], ["O", 0.8404, 0.1788, 0.9629], ["O", 0.9366, 0.151, 0.8739], ["O", 0.1465, 0.8189, 0.9629], ["O", 0.8295, 0.952, 0.8206], ["O", 0.3011, 0.3731, 0.7721], ["O", 0.078, 0.7038, 0.8978], ["O", 0.4548, 0.4527, 0.8959], ["Sc", 0.8914, 0.3376, 0.7807], ["O", 0.8358, 0.6669, 0.6424], ["Sc", 0.6325, 0.2272, 0.8709], ["Sc", 0.1674, 0.1404, 0.6692], ["N", 0.5625, 0.1817, 0.7045], ["O", 0.8456, 0.6929, 0.9661], ["O", 0.0158, 0.9661, 0.7772], ["O", 0.1899, 0.4276, 0.9022], ["O", 0.6628, 0.3348, 0.9628], ["Sc", 0.9702, 0.6507, 0.9388], ["Nd", 0.8874, 0.3562, 0.6777], ["Nd", 0.3075, 0.0092, 0.7276], ["O", 0.397, 0.6351, 0.7936], ["O", 0.4912, 0.0029, 0.6418], ["O", 0.5552, 0.7104, 0.8553], ["O", 0.7172, 0.1152, 0.7938], ["N", 0.0099, 0.2425, 0.8001], ["Sc", 0.5331, 0.1394, 0.8027], ["O", 0.8823, 0.1431, 0.6998], ["Sc", 0.3383, 0.5165, 0.9363], ["O", 0.9805, 0.6055, 0.7003], ["Sc", 0.2024, 0.7256, 0.7931], ["Sc", 0.3228, 0.4884, 0.6662], ["Sc", 0.8494, 0.1581, 0.835], ["O", 0.6647, 0.4406, 0.859], ["O", 0.8434, 0.3462, 0.8411], ["O", 0.7451, 0.5769, 0.9158], ["O", 0.3319, 0.2944, 0.6971]]}, "structure_after_r2scan": {"lattice_angstrom": [[9.228, 5.328, 0.0], [-9.228, 5.328, 0.0], [0.0, 0.0, 45.258]], "sites_fractional": [["Si", 0.0017, 0.4958, 0.606], ["Si", 0.163, 0.8277, 0.6068], ["Si", 0.9954, 0.9943, 0.6059], ["Si", 0.1624, 0.3251, 0.6065], ["Si", 0.3318, 0.6615, 0.6056], ["Si", 0.3301, 0.1582, 0.6049], ["Si", 0.4949, 0.4871, 0.607], ["Si", 0.6621, 0.8291, 0.6042], ["Si", 0.4973, 0.9971, 0.6057], ["Si", 0.6694, 0.3305, 0.6059], ["Si", 0.8349, 0.6627, 0.6055], ["Si", 0.8304, 0.1621, 0.6056], ["C", 0.1668, 0.6636, 0.5921], ["C", 0.3299, 0.9938, 0.5917], ["C", 0.1638, 0.1607, 0.5922], ["C", 0.3304, 0.4933, 0.5926], ["C", 0.4969, 0.8297, 0.5915], ["C", 0.4991, 0.3256, 0.592], ["C", 0.6638, 0.6604, 0.5928], ["C", 0.8306, 0.9955, 0.5917], ["C", 0.6653, 0.1633, 0.5918], ["C", 0.8342, 0.497, 0.5919], ["C", 0.9982, 0.8304, 0.5919], ["C", 0.9986, 0.3277, 0.592], ["Si", 0.1668, 0.6663, 0.5503], ["Si", 0.3325, 0.9987, 0.5501], ["Si", 0.1659, 0.1655, 0.5501], ["Si", 0.3325, 0.4986, 0.5504], ["Si", 0.4991, 0.8328, 0.5499], ["Si", 0.5, 0.3319, 0.5501], ["Si", 0.6659, 0.6651, 0.5503], ["Si", 0.8331, 0.9994, 0.5499], ["Si", 0.6664, 0.1663, 0.5501], ["Si", 0.8335, 0.4994, 0.5501], ["Si", 0.9998, 0.833, 0.5501], ["Si", 1.0, 0.3324, 0.5502], ["C", 0.1667, 0.5, 0.5361], ["C", 0.3333, 0.8333, 0.5361], ["C", 0.1667, 1.0, 0.5361], ["C", 0.3333, 0.3333, 0.5361], ["C", 0.5, 0.6667, 0.5361], ["C", 0.5, 0.1667, 0.5361], ["C", 0.6667, 0.5, 0.5361], ["C", 0.8333, 0.8333, 0.5361], ["C", 0.6667, 1.0, 0.5361], ["C", 0.8333, 0.3333, 0.5361], ["C", 0.0, 0.6667, 0.5361], ["C", 0.0, 0.1667, 0.5361], ["Si", 0.1667, 0.5, 0.4942], ["Si", 0.3333, 0.8333, 0.4942], ["Si", 0.1667, 1.0, 0.4942], ["Si", 0.3333, 0.3333, 0.4942], ["Si", 0.5, 0.6667, 0.4942], ["Si", 0.5, 0.1667, 0.4942], ["Si", 0.6667, 0.5, 0.4942], ["Si", 0.8333, 0.8333, 0.4942], ["Si", 0.6667, 1.0, 0.4942], ["Si", 0.8333, 0.3333, 0.4942], ["Si", 0.0, 0.6667, 0.4942], ["Si", 0.0, 0.1667, 0.4942], ["C", 0.1667, 0.6667, 0.4803], ["C", 0.3333, 0.0, 0.4803], ["C", 0.1667, 0.1667, 0.4803], ["C", 0.3333, 0.5, 0.4803], ["C", 0.5, 0.8333, 0.4803], ["C", 0.5, 0.3333, 0.4803], ["C", 0.6667, 0.6667, 0.4803], ["C", 0.8333, 0.0, 0.4803], ["C", 0.6667, 0.1667, 0.4803], ["C", 0.8333, 0.5, 0.4803], ["C", 0.0, 0.8333, 0.4803], ["C", 0.0, 0.3333, 0.4803], ["Si", 0.1667, 0.6667, 0.4386], ["Si", 0.3333, 0.0, 0.4386], ["Si", 0.1667, 0.1667, 0.4386], ["Si", 0.3333, 0.5, 0.4386], ["Si", 0.5, 0.8333, 0.4386], ["Si", 0.5, 0.3333, 0.4386], ["Si", 0.6667, 0.6667, 0.4386], ["Si", 0.8333, 0.0, 0.4386], ["Si", 0.6667, 0.1667, 0.4386], ["Si", 0.8333, 0.5, 0.4386], ["Si", 0.0, 0.8333, 0.4386], ["Si", 0.0, 0.3333, 0.4386], ["C", 1.0, 0.5, 0.4248], ["C", 0.1667, 0.8333, 0.4248], ["C", 0.0, 0.0, 0.4248], ["C", 0.1667, 0.3333, 0.4248], ["C", 0.3333, 0.6667, 0.4248], ["C", 0.3333, 0.1667, 0.4248], ["C", 0.5, 0.5, 0.4248], ["C", 0.6667, 0.8333, 0.4248], ["C", 0.5, 1.0, 0.4248], ["C", 0.6667, 0.3333, 0.4248], ["C", 0.8333, 0.6667, 0.4248], ["C", 0.8333, 0.1667, 0.4248], ["Si", 1.0, 0.5, 0.383], ["Si", 0.1667, 0.8333, 0.383], ["Si", 0.0, 0.0, 0.383], ["Si", 0.1667, 0.3333, 0.383], ["Si", 0.3333, 0.6667, 0.383], ["Si", 0.3333, 0.1667, 0.383], ["Si", 0.5, 0.5, 0.383], ["Si", 0.6667, 0.8333, 0.383], ["Si", 0.5, 1.0, 0.383], ["Si", 0.6667, 0.3333, 0.383], ["Si", 0.8333, 0.6667, 0.383], ["Si", 0.8333, 0.1667, 0.383], ["C", 0.1667, 0.6667, 0.369], ["C", 0.3333, 0.0, 0.369], ["C", 0.1667, 0.1667, 0.369], ["C", 0.3333, 0.5, 0.369], ["C", 0.5, 0.8333, 0.369], ["C", 0.5, 0.3333, 0.369], ["C", 0.6667, 0.6667, 0.369], ["C", 0.8333, 0.0, 0.369], ["C", 0.6667, 0.1667, 0.369], ["C", 0.8333, 0.5, 0.369], ["C", 0.0, 0.8333, 0.369], ["C", 0.0, 0.3333, 0.369], ["H", 0.1667, 0.6667, 0.3454], ["H", 0.3333, 0.0, 0.3454], ["H", 0.1667, 0.1667, 0.3454], ["H", 0.3333, 0.5, 0.3454], ["H", 0.5, 0.8333, 0.3454], ["H", 0.5, 0.3333, 0.3454], ["H", 0.6667, 0.6667, 0.3454], ["H", 0.8333, 0.0, 0.3454], ["H", 0.6667, 0.1667, 0.3454], ["H", 0.8333, 0.5, 0.3454], ["H", 0.0, 0.8333, 0.3454], ["H", 0.0, 0.3333, 0.3454], ["Si", 0.9989, 0.5018, 0.999], ["Si", 0.1619, 0.8305, 0.9994], ["Si", 0.0068, 0.0054, 0.9985], ["Si", 0.1695, 0.3384, 0.9996], ["Si", 0.3312, 0.6681, 0.0009], ["Si", 0.3385, 0.1796, 0.9995], ["Si", 0.5052, 0.5087, 0.9978], ["Si", 0.6685, 0.8422, 0.9996], ["Si", 0.4979, 0.0067, 0.0009], ["Si", 0.6683, 0.3384, 0.9997], ["Si", 0.8358, 0.6744, 0.0018], ["Si", 0.8374, 0.1695, 0.9994], ["C", 0.1651, 0.6674, 0.0138], ["C", 0.3296, 0.0041, 0.0125], ["C", 0.1697, 0.1727, 0.0135], ["C", 0.3361, 0.5038, 0.0134], ["C", 0.4982, 0.8382, 0.0137], ["C", 0.5045, 0.3413, 0.0136], ["C", 0.668, 0.6732, 0.0138], ["C", 0.8387, 0.0051, 0.0133], ["C", 0.6692, 0.1708, 0.0132], ["C", 0.8341, 0.504, 0.0136], ["C", 0.0029, 0.8386, 0.0143], ["C", 0.0015, 0.337, 0.0131], ["Si", 0.166, 0.6665, 0.0556], ["Si", 0.3318, 0.0003, 0.0552], ["Si", 0.167, 0.1675, 0.0553], ["Si", 0.3341, 0.5002, 0.0553], ["Si", 0.4996, 0.834, 0.0556], ["Si", 0.5008, 0.3352, 0.0553], ["Si", 0.6663, 0.6674, 0.0554], ["Si", 0.8347, 0.0008, 0.0552], ["Si", 0.6673, 0.1673, 0.0554], ["Si", 0.8332, 0.5003, 0.0555], ["Si", 0.0008, 0.8348, 0.0557], ["Si", 0.0003, 0.3339, 0.0552], ["C", 0.1667, 0.5, 0.0694], ["C", 0.3333, 0.8333, 0.0694], ["C", 0.1667, 1.0, 0.0694], ["C", 0.3333, 0.3333, 0.0694], ["C", 0.5, 0.6667, 0.0694], ["C", 0.5, 0.1667, 0.0694], ["C", 0.6667, 0.5, 0.0694], ["C", 0.8333, 0.8333, 0.0694], ["C", 0.6667, 1.0, 0.0694], ["C", 0.8333, 0.3333, 0.0694], ["C", 0.0, 0.6667, 0.0694], ["C", 0.0, 0.1667, 0.0694], ["Si", 0.1667, 0.5, 0.1113], ["Si", 0.3333, 0.8333, 0.1113], ["Si", 0.1667, 1.0, 0.1113], ["Si", 0.3333, 0.3333, 0.1113], ["Si", 0.5, 0.6667, 0.1113], ["Si", 0.5, 0.1667, 0.1113], ["Si", 0.6667, 0.5, 0.1113], ["Si", 0.8333, 0.8333, 0.1113], ["Si", 0.6667, 1.0, 0.1113], ["Si", 0.8333, 0.3333, 0.1113], ["Si", 0.0, 0.6667, 0.1113], ["Si", 0.0, 0.1667, 0.1113], ["C", 0.1667, 0.6667, 0.1252], ["C", 0.3333, 0.0, 0.1252], ["C", 0.1667, 0.1667, 0.1252], ["C", 0.3333, 0.5, 0.1252], ["C", 0.5, 0.8333, 0.1252], ["C", 0.5, 0.3333, 0.1252], ["C", 0.6667, 0.6667, 0.1252], ["C", 0.8333, 0.0, 0.1252], ["C", 0.6667, 0.1667, 0.1252], ["C", 0.8333, 0.5, 0.1252], ["C", 0.0, 0.8333, 0.1252], ["C", 0.0, 0.3333, 0.1252], ["Si", 0.1667, 0.6667, 0.1669], ["Si", 0.3333, 0.0, 0.1669], ["Si", 0.1667, 0.1667, 0.1669], ["Si", 0.3333, 0.5, 0.1669], ["Si", 0.5, 0.8333, 0.1669], ["Si", 0.5, 0.3333, 0.1669], ["Si", 0.6667, 0.6667, 0.1669], ["Si", 0.8333, 0.0, 0.1669], ["Si", 0.6667, 0.1667, 0.1669], ["Si", 0.8333, 0.5, 0.1669], ["Si", 0.0, 0.8333, 0.1669], ["Si", 0.0, 0.3333, 0.1669], ["C", 1.0, 0.5, 0.1807], ["C", 0.1667, 0.8333, 0.1807], ["C", 0.0, 0.0, 0.1807], ["C", 0.1667, 0.3333, 0.1807], ["C", 0.3333, 0.6667, 0.1807], ["C", 0.3333, 0.1667, 0.1807], ["C", 0.5, 0.5, 0.1807], ["C", 0.6667, 0.8333, 0.1807], ["C", 0.5, 1.0, 0.1807], ["C", 0.6667, 0.3333, 0.1807], ["C", 0.8333, 0.6667, 0.1807], ["C", 0.8333, 0.1667, 0.1807], ["Si", 1.0, 0.5, 0.2225], ["Si", 0.1667, 0.8333, 0.2225], ["Si", 0.0, 0.0, 0.2225], ["Si", 0.1667, 0.3333, 0.2225], ["Si", 0.3333, 0.6667, 0.2225], ["Si", 0.3333, 0.1667, 0.2225], ["Si", 0.5, 0.5, 0.2225], ["Si", 0.6667, 0.8333, 0.2225], ["Si", 0.5, 1.0, 0.2225], ["Si", 0.6667, 0.3333, 0.2225], ["Si", 0.8333, 0.6667, 0.2225], ["Si", 0.8333, 0.1667, 0.2225], ["C", 0.1667, 0.6667, 0.2365], ["C", 0.3333, 0.0, 0.2365], ["C", 0.1667, 0.1667, 0.2365], ["C", 0.3333, 0.5, 0.2365], ["C", 0.5, 0.8333, 0.2365], ["C", 0.5, 0.3333, 0.2365], ["C", 0.6667, 0.6667, 0.2365], ["C", 0.8333, 0.0, 0.2365], ["C", 0.6667, 0.1667, 0.2365], ["C", 0.8333, 0.5, 0.2365], ["C", 0.0, 0.8333, 0.2365], ["C", 0.0, 0.3333, 0.2365], ["H", 0.1667, 0.6667, 0.2601], ["H", 0.3333, 0.0, 0.2601], ["H", 0.1667, 0.1667, 0.2601], ["H", 0.3333, 0.5, 0.2601], ["H", 0.5, 0.8333, 0.2601], ["H", 0.5, 0.3333, 0.2601], ["H", 0.6667, 0.6667, 0.2601], ["H", 0.8333, 0.0, 0.2601], ["H", 0.6667, 0.1667, 0.2601], ["H", 0.8333, 0.5, 0.2601], ["H", 0.0, 0.8333, 0.2601], ["H", 0.0, 0.3333, 0.2601], ["O", 0.1028, 0.5095, 0.779], ["N", 0.4317, 0.1539, 0.7699], ["Nd", 0.2405, 0.1459, 0.8002], ["Sc", 0.4503, 0.8404, 0.6694], ["O", 0.456, 0.1618, 0.8427], ["Sc", 0.9784, 0.9789, 0.8714], ["O", 0.1753, 0.3451, 0.963], ["Sc", 0.5182, 0.5183, 0.7895], ["O", 0.6277, 0.9115, 0.696], ["O", 0.0326, 0.6843, 0.8194], ["Sc", 0.8147, 0.995, 0.6686], ["Sc", 0.6581, 0.7582, 0.7222], ["O", 0.4984, 0.6153, 0.6948], ["O", 0.8271, 0.1553, 0.6418], ["O", 0.4674, 0.6988, 0.9103], ["O", 0.9901, 0.5041, 0.9627], ["O", 0.6561, 0.8281, 0.6411], ["N", 0.4909, 0.4698, 0.6449], ["O", 0.3089, 0.8063, 0.7007], ["Sc", 0.8086, 0.4932, 0.8242], ["O", 0.2179, 0.4859, 0.709], ["N", 0.5143, 0.5206, 0.9592], ["O", 0.728, 0.6248, 0.8064], ["O", 0.7969, 0.2863, 0.9036], ["O", 0.197, 0.782, 0.7543], ["Nd", 0.0177, 0.4392, 0.8793], ["O", 0.2133, 0.5472, 0.8439], ["Sc", 0.2084, 0.4316, 0.8051], ["Sc", 0.9265, 0.8135, 0.8118], ["Sc", 0.3629, 0.5289, 0.8685], ["O", 0.7904, 0.8573, 0.9005], ["O", 0.356, 0.204, 0.9633], ["O", 0.3425, 0.6587, 0.6425], ["Nd", 0.2701, 0.0168, 0.9341], ["O", 0.6479, 0.0285, 0.8523], ["O", 0.4862, 0.198, 0.9056], ["O", 0.7128, 0.9185, 0.7525], ["Sc", 0.0048, 0.7726, 0.6742], ["Sc", 0.6247, 0.8739, 0.8844], ["O", 0.3272, 0.6654, 0.9642], ["O", 0.1303, 0.9739, 0.695], ["Sc", 0.7079, 0.0863, 0.724], ["Sc", 0.155, 0.632, 0.7218], ["O", 0.6762, 0.3309, 0.6428], ["Sc", 0.3574, 0.2333, 0.8725], ["Nd", 0.5822, 0.8453, 0.8114], ["O", 0.8072, 0.7922, 0.6922], ["N", 0.1631, 0.0782, 0.8966], ["Sc", 0.6849, 0.1768, 0.9391], ["Sc", 0.6904, 0.6004, 0.8755], ["Sc", 0.8965, 0.0357, 0.778], ["Sc", 0.4925, 0.8428, 0.9439], ["Sc", 0.3571, 0.4385, 0.7284], ["Sc", 0.5542, 0.3879, 0.9325], ["Sc", 0.709, 0.722, 0.9398], ["Sc", 0.6575, 0.6565, 0.6606], ["Sc", 0.0975, 0.7877, 0.8589], ["O", 0.1497, 0.823, 0.6424], ["Sc", 0.5, 0.2649, 0.668], ["N", 0.6646, 0.8539, 0.9625], ["Nd", 0.0237, 0.1735, 0.9288], ["O", 0.8214, 0.2927, 0.741], ["O", 0.3287, 0.3591, 0.8369], ["O", 0.1143, 0.9671, 0.8382], ["O", 0.3985, 0.8947, 0.8074], ["O", 0.0064, 0.4903, 0.6414], ["O", 0.324, 0.1503, 0.6419], ["O", 0.9887, 0.9976, 0.6431], ["O", 0.8943, 0.7457, 0.8593], ["O", 0.5796, 0.9991, 0.9109], ["O", 0.4925, 0.0156, 0.9641], ["Nd", 0.6287, 0.3435, 0.7443], ["O", 0.5753, 0.5509, 0.7462], ["O", 0.0281, 0.0145, 0.9624], ["O", 0.7181, 0.3553, 0.7919], ["O", 0.165, 0.313, 0.6434], ["O", 0.8419, 0.173, 0.9626], ["O", 0.953, 0.1538, 0.8737], ["O", 0.1448, 0.8105, 0.9627], ["O", 0.839, 0.9429, 0.8209], ["O", 0.3178, 0.3643, 0.7719], ["O", 0.0717, 0.6751, 0.8969], ["O", 0.4639, 0.437, 0.8939], ["Sc", 0.8982, 0.3261, 0.7821], ["O", 0.8367, 0.6667, 0.6422], ["Sc", 0.6258, 0.1968, 0.874], ["Sc", 0.1679, 0.1367, 0.6688], ["N", 0.5675, 0.1837, 0.7038], ["O", 0.8454, 0.6883, 0.9655], ["O", 0.0285, 0.9548, 0.7783], ["O", 0.1959, 0.4182, 0.9027], ["O", 0.6663, 0.3325, 0.9629], ["Sc", 0.9678, 0.6391, 0.9384], ["Nd", 0.8677, 0.3491, 0.6764], ["Nd", 0.3101, 0.9965, 0.7266], ["O", 0.4159, 0.6257, 0.7933], ["O", 0.4927, 0.996, 0.6417], ["O", 0.5633, 0.6988, 0.8553], ["O", 0.7264, 0.1031, 0.7945], ["N", 0.0244, 0.2285, 0.7981], ["Sc", 0.5378, 0.1212, 0.8042], ["O", 0.8837, 0.1485, 0.6989], ["Sc", 0.3345, 0.5135, 0.9378], ["O", 0.9815, 0.5991, 0.6991], ["Sc", 0.2109, 0.7186, 0.7933], ["Sc", 0.3222, 0.485, 0.6667], ["Sc", 0.8619, 0.1489, 0.8346], ["O", 0.6916, 0.4261, 0.86], ["O", 0.8841, 0.35, 0.8355], ["O", 0.7441, 0.567, 0.9159], ["O", 0.3356, 0.2964, 0.6958]]}, "definitions": "The barrier for holes is the channel's valence edge less the insulator's, and that for electrons is the insulator's conduction edge less the channel's. By our own rule, the glass's valence edge passes over one filled level for every 20 anions, which in oxides usually puts it 0.2 to 0.7 eV under the highest, and with nitrogen can put it further. Its conduction edge passes over up to as many empty levels that are spread over fewer than ten atoms.", "run_times": ["r²SCAN and HSE06 on the channel's crystal in our DFT code (8 atoms): 8 s on 16 vCPUs (Intel Xeon).", "melt, quench and vibrations of the glass with PET-MAD, 6 runs (107 atoms): 1,344 to 2,649 s each on 4 vCPUs (AMD EPYC, Intel Xeon).", "r²SCAN relaxation of the glass in our DFT code, 6 runs (107 atoms): 160 to 1,058 s each on 16 vCPUs (AMD EPYC, Intel Xeon).", "levels of the glass in our DFT code, once with HSE06 and twice with dielectric-dependent PBE0, 6 runs (107 atoms): 272 to 706 s each on 16 vCPUs (AMD EPYC, Intel Xeon).", "melt and quench of the insulator on the channel with PET-MAD, 10 runs (279 atoms): 768 to 2,705 s each on 16 vCPUs (AMD EPYC, Intel Xeon).", "r²SCAN relaxation of the stack in our DFT code, 10 runs (375 atoms): 224 to 622 s each on 16 vCPUs (AMD EPYC, Intel Xeon)."]}